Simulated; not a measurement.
{"film": "Ti5Si3", "face": "Ti₅Si₃(0001)", "precursor": "Ti(C6H6)2", "co_reactants": ["SiCl4", "H2"], "abbreviations": {"C6H6": "benzene, C6H6"}, "about": "A calculated cycle of thermal atomic layer deposition (ALD), in growth on one face of the film itself, so it says nothing of nucleation on another material. Its values are calculated, and use a measurement only where they say so. The precursor and the process may never have been tried, and volatility wasn't calculated. * marks an adsorbed species, (g) a gas and (s) a solid. Formulas show which atoms are joined, and no multiple bonds.", "caveat": "In rev-vdW-DF2's tests of this slab with Cl, CO and an adatom, a finer k-mesh than the energies' moved an energy of adsorption by up to 0.005 eV (0.2%), and more held layers by 0.08 eV (3.8%), where the percentages are of those energies' mean size. The moments lie in the slab's held underside, and the calculated crystal has none. They vary by a few μB a cell with the method and the k-mesh, at little cost in energy. r²SCAN+rVV10 would make the clean slab a stronger magnet, and 10 meV an atom lower than without spin, but that state isn't used.", "series": ["Thermal ALD on Ti₅Si₃(0001) with SiCl4 and then H2, in which the metal's precursor changes", "Thermal ALD on Ti₅Si₃(0001) from Ti(C6H6)2, in which the co-reactant changes", "Thermal ALD from Ti(C6H6)2 and SiCl4 and then H2, in which the film or its face changes"], "conditions": "Ti(C6H6)2 at 10 Pa for 2 s, then SiCl4 at 100 Pa for 10 s, then H2 at 100 Pa for 10 s, each followed by 5 s in vacuum.", "method": {"slab": "The slab was cut from the crystal at rev-vdW-DF2's lattice (a = 7.444, c = 5.105 Å), and is 7.7 Å thick, with its lowest 53% of atoms held and Si and Ti outermost. In rev-vdW-DF2 it had the lowest surface energy of 13 endings of 3 low-index faces that aren't polar, each in its smallest cell, at chemical potentials midway between those of the film's equilibria with its two neighbouring solids. It's a magnet in rev-vdW-DF2, with up to 0.3 μB on an atom, and the learned potentials that proposed its structures take no spin.", "dft": "Plane-wave PAW DFT in our DFT code. Each adsorbed fragment and each step was calculated alone on a slab about 11 to 14 Å wide. Learned potentials proposed poses and paths, and rev-vdW-DF2 gave the structures and the adsorbates' harmonic vibrations. r²SCAN+rVV10, optB88-vdW and RPBE are single points on those. optB88-vdW is close kin to rev-vdW-DF2, so their agreement shows little. RPBE has no dispersion, and can leave a molecule unbound on those structures, which acts as a false barrier to its landing, so its kinetics means little for bulky precursors. r²SCAN+rVV10 would make this slab a magnet, so for states with a moment it ran without spin, and rev-vdW-DF2's change with spin was added. ", "network": "The steps were listed by rule: the loss of each ligand, the scissions of small fragments, chosen transfers of H and of ligands, and the ways to volatile products. A step outside that list may be faster. A metal complex or silane that any of our cycles doses is taken only in the pose in which it lands, even where a step makes it on the face. Some have a form that is lower by 0.2 to about 2 eV, so such a step can be far too slow. A larger ligand breaks down only by the one or two routes that a rough search with the learned potential PET-MAD found easiest, and takes H in one order. That choice matters: for one Ru precursor, adding other cycles' carbon fragments cut the growth 7 to 600 times, and the precursor's own deposition thousands of times.", "rates": "Harmonic transition-state theory, on the adsorbates' own modes less a saddle's lowest, with those under 50 cm⁻¹ raised to that, and ideal gases with their full entropy. There's no tunnelling, and equivalent paths count once. Diffusion and a molecule's landing in its adsorbed state are assumed to have no barrier. An atom joins or leaves a solid, with no barrier, as a bare adatom. On a flat face a lone one usually lies well above the solid, so the last ligand may leave more easily at a real step or island. A metal atom can also do so with one of the face's O, as at a kink, and in a further run with one halogen. Either can give etching, which may or may not be real. Where DFT's layers of a compound film's own elements, or of Al or Zn, gather into islands, atoms also pass straight between those and the solids, which can speed etching as well as growth, though a step's values are a lone adatom's. Other atoms first have to leave theirs.", "simulation": "Our own mean-field rate equations, with 15 sites a nm² and nothing fitted to measurements, ran from the clean face for up to 100 cycles. Residues can go on building up for thousands, so even a growth that isn't marked as still changing may later fall, or stop. By-products never return, one with a metal, Si or B but no C or H leaves no faster than its vapour pressure in that functional allows (where it isn't also a reactant, and the calculated solids and 100 Pa of O2 can make it up; RPBE's is often many powers of ten above the others', and can give false etching), and the face keeps its structure. In a cycle, residues stay on top and block the face, and a solid that their chemical potentials favour is only noted. The precursor was also run by itself, on the steps that all its cycles on this face share, and once more with its metal's carbides, nitrides, oxides and phosphides free to grow and one atomic layer of the film within reach. Any carbon of its own can also become graphite, with no barrier, in a third such run, and in no other. In those three its own O, and its N except on a nitride, are crowded as its other fragments are. No other solid has a surface of its own, so the model can miss the growth of an oxide that ends a real window. The cycles ended sooner only where they repeated exactly, or were very slow to integrate. Any others are marked as still changing if their deposit varied by over 5% plus 0.005 atoms a nm² in the last 30, unless they swing. A swing's mean can depend on the time steps. The metal and each calculated compound of the film's two elements can grow, with no barrier to nucleation or to mixing, though a bare metal atom reaches a compound only through its pure solid, and one atomic layer of the earlier film can react in each cycle, or in the whole of a reactant's run by itself. Many windows rest on that depth. Si or B that nothing takes up stays adsorbed, so its dose limits itself by assumption. Bare foreign adatoms that are under 1e-20 a site name no solid, unless the face also holds islands of them, or bare carbon chains.", "crowding": "A fragment's binding weakens as in DFT's layers of it, or of one with the same two or more atoms other than H, and steeply beyond the densest, which a small cell can make too sharp for a large ligand. Any other, and NH3, is raised by the layer's spreading pressure times its van der Waals footprint, and if it's volatile by at most its binding. Any attraction in DFT's layers is left out, unless single atoms gather into islands. A gas with a calculated vapour pressure counts as volatile above 1e-4 Pa, a sharp switch that can itself start or stop the growth. Only this cycle's own layers lend their curves, so another cycle on this face may crowd the same fragment differently. A molecule that may lie on top of the layer takes almost no room, so one that evaporates slowly can pile up past a layer. A metal complex's saddle is raised as its reactants are, and any other by the mean of its two sides. There are no hydrogen bonds between unlike species, so NH3 and H2O are hindered too much. In 5678 of our rev-vdW-DF2 calculations of a fragment or a saddle in a layer of another, made after this rule was chosen, the mean rise was 0.52 eV, and 0.80 eV by this rule, whose mean error was 0.50 eV (77% of the rises' mean size). 40% of those layers were of O, CO, Cl or F, and 75% on pure metals. A full layer can jam, since a step's products need their whole size in it, which can give a false lack of growth. Growth can be very sensitive to those sizes: making one residue 7% smaller cut one cycle's a hundredfold, and giving fragments that differ only in H their own sizes, in place of one, moved some onsets by over 200 K, in several functionals alike. The model also assumes that H crowds only H, that bare metal atoms crowd only each other, that a co-reactant's own O, N, halogen, Si, B, Al or Zn species crowd only each other (but for O beside a halide or oxide precursor), and that all the rest crowd each other. In DFT's layers those groups do crowd each other. The assumption stands in for a real layer's defects and for reactions on top of it, so the groups' amounts can add up to more than a real face holds. One further run has a single group. Where a layer was calculated in two cells, and its lone fragment binds more strongly in the wider one than in the narrower, that gain is left out, as is any smaller repulsion."}, "checks_against_measurements": ["This model missed our pass mark against published processes (70% of each outcome right, and temperatures within 50 K, better than guessing their median and 75% in order). So did an earlier version, whose cases guided its changes. It ran at its own doses, on flat faces, and is fitted to no case, but wasn't built blind to any. Growth counted, self-limited or not, at any temperature that the paper tried, unless one foreign solid stayed favoured. The figures are rev-vdW-DF2's. Its new cases are too few for a pass. Of 6 processes that grew the metal, it grew it in 3, but all of those are just old cases with one more dose. In 6 that grew an oxide or a nitride, it grew no metal, but nothing else either. For 7 precursors, its temperatures of decomposition were a mean 219 K from the published ones (42% of the absolute temperature; +162 K with its sign), or 120 K (23%; +40 K) if their carbon can become graphite, against 85 K for guessing their median. Many of the published ones are only upper bounds, and one is disputed. On the old cases, which are no test of the changes, it grew the metal in 19 of the 24 that did (RPBE in 4, and rev-vdW-DF2 in 2 if every adsorbate crowds every other), and wrongly in 3 of the 11 that didn't. It was off by 78 K (16%; +58 K) in 18 lowest reported temperatures of growth, against 47 K for guessing, and by 267 K (50%; +255 K) in 8 of decomposition, or 126 K (24%; +37 K) with graphite, against 86 K. Temperatures outside 50 to 650 °C count as those ends, and without graphite 9 of the 15 precursors didn't decompose below 650 °C. Most of the processes that grew the metal burn the ligands of Ru, Rh or Ir, and none confirms the model's growth from a chloride, or of a silicide or an aluminide.", "The model also missed our pass mark on published processes for Co, Cu, Ni, Pt, W and four nitrides, with no silicide or aluminide among them. They were listed beforehand, but the model was then changed after runs on closely related cycles, and a few weren't calculated. In rev-vdW-DF2 it grew the metal in 13 of 15 that did (7 if every adsorbate crowds every other, and 4 in RPBE), though two of those were only a Cu precursor's own decomposition. The count stayed at 13 until more of nitrogen's steps were added, which made it 14, but that came after these results had been seen, so the gain is no test. It grew the metal in just 2 of 12 more that had been set aside as poorer tests. It grew a conducting nitride in 2 of 10 that did, and only from 450 °C. Of 28 that gave an oxide, another nitride or nothing, it wrongly grew the conductor in 11 (4 with that crowding), and nothing in 14. With O₂ or O₃ as the only co-reactant, all 12 processes of Co, Cu, Ni and W really gave oxides, but it gave the metal in 7. It was off by a mean 122 K (23% of the absolute temperature; +89 K with its sign) in 11 lowest reported temperatures of growth, most of all on the nitrides, against 79 K for guessing their median. In 11 temperatures of decomposition, many only bounds and none on Cu or Ni, it was off by 264 K (51%; +264 K), or 135 K (26%; +84 K) with graphite, against 66 K. Those figures count as 650 °C the 2 that didn't grow below that, and the 7 that didn't decompose (1 with graphite).", "Against the tabulated enthalpies of 26 whole reactions of 12 precursors (halides, carbonyls and RuO₄), for each molecule of precursor, the mean absolute error was 1.57 eV (47% of the mean size) in rev-vdW-DF2, 1.59 (47%) in r²SCAN+rVV10, 1.94 (57%) in optB88-vdW and 1.76 (52%) in RPBE. Every one was too far uphill in every method, so the methods' spread doesn't show this error. VASP repeated three of them in all but RPBE, and was a further 0.05 to 0.36 eV uphill (2% to 13% of the error). In rev-vdW-DF2, 93 differences between them of over 0.3 eV (5.1 on average) were 15% off, and 95% had the right sign. So rev-vdW-DF2 missed our pass mark (0.5 eV and 15%). For 3 that burn two precursors' ligands, the mean absolute error was 5.53 eV (8.9% of the mean size) in rev-vdW-DF2, 4.46 (7.1%) in r²SCAN+rVV10, 5.67 (9.1%) in optB88-vdW and 4.88 (7.8%) in RPBE. So rev-vdW-DF2 missed our pass mark (the same).", "Against 15 barriers of small molecules on Ru, Rh, Ir and NiAl, derived from measurements (three are those of functionals that match molecular beams, one of them RPBE), the mean absolute error was 0.41 eV (46% of the mean size) in rev-vdW-DF2, 0.50 (55%) in r²SCAN+rVV10, 0.35 (39%) in optB88-vdW and 0.16 (18%) in RPBE. On average rev-vdW-DF2 put the 7 from the gas 0.56 eV (77%) too low, the 5 splittings on the surface 0.29 eV (31%) too low and the 3 recombinations 0.28 eV (22%) too high. In rev-vdW-DF2, 29 differences between them of over 0.2 eV (0.87 on average) were 58% off, and 86% had the right sign. So rev-vdW-DF2 missed our pass mark (0.2 eV and 25%, with differences under 50% off and 85% right in sign). RPBE met it. Trends between faces are barely tested. No measured case had a halogen, a precursor or a large ligand, or was on Mo or a silicide.", "Against 9 binding energies of H, O and small molecules on Ru, Rh and Ir, derived from measurements, the mean absolute error was 0.33 eV (29% of the mean size) in rev-vdW-DF2, 0.49 (43%) in r²SCAN+rVV10, 0.33 (29%) in optB88-vdW and 0.29 (25%) in RPBE. In rev-vdW-DF2, all of them were too strong. RPBE's error is mostly that of NH₃ and two alkanes, which it binds too weakly or not at all. In rev-vdW-DF2, 7 differences between them of over 0.2 eV (0.61 on average) were 25% off, and 100% had the right sign. So rev-vdW-DF2 missed our pass mark (0.2 eV and 25%, with differences under 50% off and 85% right in sign). Trends between faces are barely tested. No measured case had a halogen, a precursor or a large ligand, or was on Mo or a compound."], "this_network": {"fragments": 68, "steps": {"with a saddle": 74, "with no saddle on their lowest proposed path": 8, "with an estimated top": 1, "dropped, since a fragment of theirs falls apart by itself": 1}, "layers": 13}, "how_steps_are_given": "Each functional's list is the reaction energy and the barrier (electronic, in eV), and log10 of the rate constant per second at 200, 300 and 400 °C. All are for the bare face, and count from reactants that lie apart, so crowding changes them. A rate is the constant times each reactant's coverage, and a landing's is for one site at its dose's pressure. The bonds and the prefactor are rev-vdW-DF2's, and the prefactor goes with the electronic barrier at 300 °C. The lists of fastest steps rank only scissions, chosen transfers and desorption, and not additions or most other reverse steps, which may be faster.", "cycle": {"simulation": "rev-vdW-DF2's at 350 °C", "outcome": "etching, with solid SiC favoured; a dose converts or removes nearly all of the main solid within reach, so the amounts may depend on that assumed depth", "route": "A closed route for one unit of film, which doesn't run at any useful rate. It's pieced together from the commonest steps in any of that simulation's cycles, with a preference for taking up a co-reactant and for ordinary by-products.", "net": {"reaction": "5 Ti(C6H6)2(g) + 3 SiCl4(g) + 6 H2(g) → Ti5Si3(s) + 10 C6H6(g) + 12 HCl(g)", "electronic energy, and free energy at 200, 300 and 400 °C with each gas at 1 bar, in eV": {"rev-vdW-DF2": [3.23, -2.35, -3.54, -4.7], "r²SCAN+rVV10": [3.9, -1.68, -2.87, -4.04], "optB88-vdW": [3.69, -1.89, -3.08, -4.24], "RPBE": [-0.03, -5.61, -6.8, -7.97]}, "agreement": "The functionals agree on the sign at 300 °C, where they differ by up to 3.93 eV, or 97% of its mean size.", "by_other_methods": {"about": "Enthalpy at 298 K, partly from measurement. The gases and the solid's free atoms are in each method, in Gaussians, with rev-vdW-DF2's vibrations. The atoms condense by their elements' measured enthalpies of sublimation (CRC Handbook, 2000), and a compound forms from its elements in rev-vdW-DF2. It has no spin–orbit coupling, whose lowering of a heavy atom would put deposition further downhill. No rate or simulation uses it. Against the tabulated enthalpies of 12 reductions of gaseous halides and oxides by H₂, the mean absolute error was 0.46 eV (20% of the mean size) in ωB97M-V, 0.55 (23%) in ωB97M(2) and 0.35 (15%) in CCSD(T). So ωB97M-V missed our pass mark (0.5 eV and 15%). On the 26 reactions by which the slabs' methods were checked, the mean absolute error was 0.72 eV (21% of the mean size) in ωB97M-V, 0.85 (25%) in ωB97M(2) and 0.32 (9.4%) in CCSD(T). On the 3 that burn ligands, the mean absolute error was 1.68 eV (2.7% of the mean size) in ωB97M-V, 1.68 (2.7%) in ωB97M(2) and 0.32 (2.1%) in CCSD(T) (on the 1 that gave a value). No scored case had Rh or Ir.", "enthalpy_at_25_°C_eV": {"CCSD(T)": 3.4, "ωB97M-V": -1.17, "ωB97M(2)": 2.53}}}, "doses": [{"dose": "Ti(C6H6)2", "sum": "5 Ti(C6H6)2(g) + 3 Si* → Ti5Si3(s) + 10 C6H6(g)", "steps": [{"step": "Ti(C6H6)2(g) → Ti(C6H6)2*", "times": "5", "rev-vdW-DF2": [-2.57, 0.0, 3.8, 3.7, 3.7], "r²SCAN+rVV10": [-2.69, 0.0, 3.8, 3.7, 3.7], "optB88-vdW": [-2.52, 0.0, 3.8, 3.7, 3.7], "RPBE": [-0.5, 0.0, 3.1, 2.3, 1.7]}, {"step": "Ti(C6H6)2* → Ti(cyclo[CCHCHCHCHCH])(C6H6)* + H*", "times": "5", "rev-vdW-DF2": [-2.62, 0.14, 12.8, 12.8, 12.8], "r²SCAN+rVV10": [-2.72, 0.12, 13.0, 13.0, 13.0], "optB88-vdW": [-2.42, 0.21, 12.0, 12.2, 12.3], "RPBE": [-1.85, 0.33, 10.7, 11.1, 11.4], "bonds_at_the_saddle": "C–H 1.43 Å", "log10_prefactor": 14.0}, {"step": "Ti(cyclo[CCHCHCHCHCH])(C6H6)* → Ti(C6H6)* + cyclo[CCHCHCHCHCH]*", "times": "5", "rev-vdW-DF2": [0.23, 1.46, -3.6, -0.7, 1.4], "r²SCAN+rVV10": [0.27, 1.55, -4.5, -1.5, 0.7], "optB88-vdW": [0.25, 1.33, -2.3, 0.4, 2.3], "RPBE": [0.06, 1.0, 1.3, 3.3, 4.8], "bonds_at_the_saddle": "Ti–C 2.53 Å", "log10_prefactor": 12.1}, {"step": "Ti(C6H6)* → Ti* + C6H6*", "times": "10", "rev-vdW-DF2": [0.37, 0.92, 3.0, 4.7, 5.9], "r²SCAN+rVV10": [0.45, 1.08, 1.2, 3.3, 4.7], "optB88-vdW": [0.41, 0.94, 2.7, 4.5, 5.8], "RPBE": [0.44, 1.05, 1.6, 3.6, 5.0], "bonds_at_the_saddle": "Ti–C 3.10 Å", "log10_prefactor": 12.8}, {"step": "C6H6* → C6H6(g)", "times": "10", "rev-vdW-DF2": [1.93, 1.93, -3.7, -0.1, 2.3], "r²SCAN+rVV10": [2.06, 2.06, -5.0, -1.2, 1.4], "optB88-vdW": [1.8, 1.8, -2.3, 1.0, 3.3], "RPBE": [0.38, 0.38, 12.9, 13.1, 13.1], "log10_prefactor": 16.9}, {"step": "Ti* + cyclo[CCHCHCHCHCH]* → Ti(cyclo[CCHCHCHCHCH])*", "times": "5", "note": "Its lowest proposed path only rose, with no saddle, so the barrier is a lower bound for that path.", "rev-vdW-DF2": [-0.35, 0.69, 6.4, 7.7, 8.6], "r²SCAN+rVV10": [-0.39, 0.68, 6.5, 7.7, 8.6], "optB88-vdW": [-0.33, 0.6, 7.4, 8.5, 9.2], "RPBE": [-0.23, 0.47, 8.8, 9.6, 10.2], "log10_prefactor": 13.7}, {"step": "Ti(cyclo[CCHCHCHCHCH])* + H* → Ti(C6H6)*", "times": "5", "rev-vdW-DF2": [0.8, 1.56, -3.3, -0.2, 1.9], "r²SCAN+rVV10": [0.77, 1.58, -3.5, -0.4, 1.7], "optB88-vdW": [0.66, 1.45, -2.0, 0.8, 2.7], "RPBE": [0.41, 0.97, 3.1, 5.0, 6.4], "bonds_at_the_saddle": "C–H 1.55 Å", "log10_prefactor": 13.5}, {"step": "Ti* → Ti(s)", "times": "5", "reaction_energy_eV": {"rev-vdW-DF2": 0.0, "r²SCAN+rVV10": -0.03, "optB88-vdW": -0.03, "RPBE": 0.03}}, {"step": "Ti(s) + Si* → TiSi(s)", "times": "5", "reaction_energy_eV": {"rev-vdW-DF2": -1.29, "r²SCAN+rVV10": -1.45, "optB88-vdW": -1.22, "RPBE": -1.39}}, {"step": "5/2 TiSi(s) → 1/2 Ti5Si3(s) + Si*", "times": "2", "reaction_energy_eV": {"rev-vdW-DF2": 0.51, "r²SCAN+rVV10": 0.6, "optB88-vdW": 0.47, "RPBE": 0.6}}]}, {"dose": "SiCl4", "sum": "3 SiCl4(g) → 3 SiCl2* + 6 Cl*", "steps": [{"step": "SiCl4(g) → SiCl4*", "times": "3", "rev-vdW-DF2": [-2.35, 0.0, 4.8, 4.8, 4.7], "r²SCAN+rVV10": [-2.31, 0.0, 4.8, 4.8, 4.7], "optB88-vdW": [-2.35, 0.0, 4.8, 4.8, 4.7], "RPBE": [-0.93, 0.0, 4.8, 4.8, 4.7]}, {"step": "SiCl4* → SiCl3* + Cl*", "times": "3", "rev-vdW-DF2": [-2.46, 0.02, 12.2, 12.2, 12.3], "r²SCAN+rVV10": [-2.62, 0.03, 12.1, 12.1, 12.1], "optB88-vdW": [-2.39, 0.0, 12.3, 12.3, 12.3], "RPBE": [-2.21, 0.0, 12.3, 12.3, 12.3], "bonds_at_the_saddle": "Cl–Si 2.79 Å", "log10_prefactor": 12.4}, {"step": "SiCl3* → SiCl2* + Cl*", "times": "3", "rev-vdW-DF2": [-1.49, 0.63, 6.4, 7.5, 8.3], "r²SCAN+rVV10": [-1.47, 0.8, 4.5, 6.0, 7.0], "optB88-vdW": [-1.48, 0.59, 6.8, 7.8, 8.6], "RPBE": [-1.27, 0.67, 5.9, 7.2, 8.0], "bonds_at_the_saddle": "Si–Cl 3.09 Å", "log10_prefactor": 13.0}]}, {"dose": "H2", "sum": "3 SiCl2* + 6 H2(g) + 6 Cl* → 12 HCl(g) + 3 Si*", "steps": [{"step": "SiCl2* → SiCl* + Cl*", "times": "3", "rev-vdW-DF2": [-0.86, 0.64, 6.3, 7.5, 8.3], "r²SCAN+rVV10": [-0.87, 0.63, 6.3, 7.5, 8.3], "optB88-vdW": [-0.82, 0.59, 6.7, 7.8, 8.6], "RPBE": [-0.66, 0.44, 8.3, 9.1, 9.7], "bonds_at_the_saddle": "Si–Cl 3.13 Å", "log10_prefactor": 13.1}, {"step": "H2(g) → H2*", "times": "6", "rev-vdW-DF2": [-0.38, 0.0, 5.8, 5.7, 5.7], "r²SCAN+rVV10": [-0.42, 0.0, 5.8, 5.7, 5.7], "optB88-vdW": [-0.36, 0.0, 5.8, 5.7, 5.7], "RPBE": [-0.17, 0.0, 5.6, 5.5, 5.4]}, {"step": "H2* → 2 H*", "times": "6", "rev-vdW-DF2": [-2.3, 0.1, 11.6, 11.7, 11.8], "r²SCAN+rVV10": [-2.49, 0.1, 11.6, 11.8, 11.9], "optB88-vdW": [-2.28, 0.12, 11.4, 11.6, 11.7], "RPBE": [-2.16, 0.12, 11.4, 11.6, 11.7], "bonds_at_the_saddle": "H–H 0.84 Å", "log10_prefactor": 12.7}, {"step": "SiCl* + H* → HCl* + Si*", "times": "12", "note": "Its top isn't a converged saddle, but is held where a learned potential's was.", "rev-vdW-DF2": [2.22, 2.27, -11.2, -7.0, -4.0], "r²SCAN+rVV10": [2.28, 2.34, -11.9, -7.6, -4.5], "optB88-vdW": [2.22, 2.27, -11.2, -7.0, -4.0], "RPBE": [2.06, 2.15, -9.9, -5.9, -3.1], "log10_prefactor": 13.0}, {"step": "HCl* → HCl(g)", "times": "12", "rev-vdW-DF2": [0.48, 0.48, 9.7, 10.4, 10.9], "r²SCAN+rVV10": [0.53, 0.53, 9.2, 10.0, 10.6], "optB88-vdW": [0.49, 0.49, 9.6, 10.4, 10.9], "RPBE": [0.08, 0.08, 13.0, 13.1, 13.1], "log10_prefactor": 14.7}, {"step": "Cl* + Si* → SiCl*", "times": "9", "rev-vdW-DF2": [1.47, 1.53, -2.9, -0.1, 1.9], "r²SCAN+rVV10": [1.6, 1.68, -4.5, -1.4, 0.8], "optB88-vdW": [1.46, 1.49, -2.5, 0.3, 2.2], "RPBE": [1.27, 1.33, -0.8, 1.6, 3.4], "bonds_at_the_saddle": "Si–Cl 2.59 Å", "log10_prefactor": 13.3}]}]}, "competing_reactions": {"fastest_steps_of_each_reactant_and_ligand": {"Ti(C6H6)2*": [{"step": "Ti(C6H6)2* → Ti(cyclo[CCHCHCHCHCH])(C6H6)* + H*", "values": "as above"}, {"step": "Ti(C6H6)2* → Ti(C6H6)* + C6H6*", "rev-vdW-DF2": [-1.55, 0.71, 6.0, 7.3, 8.1], "r²SCAN+rVV10": [-1.62, 0.72, 5.9, 7.2, 8.1], "optB88-vdW": [-1.43, 0.72, 5.9, 7.2, 8.1], "RPBE": [-1.17, 0.77, 5.4, 6.7, 7.7], "bonds_at_the_saddle": "Ti–C 2.39 Å", "log10_prefactor": 13.5}, {"step": "Ti(C6H6)2* → Ti(C6H6)2(g)", "rev-vdW-DF2": [2.57, 2.57, -8.5, -3.7, -0.4], "r²SCAN+rVV10": [2.69, 2.69, -9.8, -4.8, -1.3], "optB88-vdW": [2.52, 2.52, -7.9, -3.3, 0.0], "RPBE": [0.5, 0.5, 13.0, 13.1, 13.1], "log10_prefactor": 18.9}], "SiCl4*": [{"step": "SiCl4* → SiCl3* + Cl*", "values": "as above"}, {"step": "SiCl4* → SiCl4(g)", "rev-vdW-DF2": [2.35, 2.35, -8.3, -4.1, -1.2], "r²SCAN+rVV10": [2.31, 2.31, -7.9, -3.8, -0.9], "optB88-vdW": [2.35, 2.35, -8.2, -4.1, -1.1], "RPBE": [0.93, 0.93, 6.8, 8.4, 9.4], "log10_prefactor": 16.6}], "H2*": [{"step": "H2* → 2 H*", "values": "as above"}, {"step": "H2* → H2(g)", "rev-vdW-DF2": [0.38, 0.38, 10.9, 11.4, 11.8], "r²SCAN+rVV10": [0.42, 0.42, 10.5, 11.1, 11.5], "optB88-vdW": [0.36, 0.36, 11.2, 11.7, 12.0], "RPBE": [0.17, 0.17, 13.0, 13.1, 13.1], "log10_prefactor": 14.8}], "C6H6*": [{"step": "C6H6* → cyclo[CCHCHCHCHCH]* + H*", "rev-vdW-DF2": [-0.83, 0.98, 4.3, 5.8, 6.9], "r²SCAN+rVV10": [-0.83, 1.08, 3.2, 4.9, 6.1], "optB88-vdW": [-0.74, 1.1, 3.0, 4.7, 6.0], "RPBE": [-0.62, 1.13, 2.6, 4.4, 5.7], "bonds_at_the_saddle": "C–H 1.58 Å", "log10_prefactor": 14.4}, {"step": "C6H6* → C6H6(g)", "values": "as above"}]}, "the_precursor_alone": {"about": "One dose and purge of the precursor on the clean face at 400 °C, in rev-vdW-DF2's simulation.", "gases_given_off_less_taken_up_per_nm2": {"C6H6(g)": 13, "Ti(C6H6)2(g)": -7.5, "H2(g)": 2.2}, "left_on_each_nm2": {"Ti*": 4.2, "cyclo[CCCCHCHCH]*": 2.1, "H*": 2.1}, "one_of_its_routes": "Ti(C6H6)2(g) → Ti* + 2 C6H6(g)", "steps": [{"step": "Ti(C6H6)2(g) → Ti(C6H6)2*", "values": "as above"}, {"step": "Ti(C6H6)2* → Ti(cyclo[CCHCHCHCHCH])(C6H6)* + H*", "values": "as above"}, {"step": "Ti(cyclo[CCHCHCHCHCH])(C6H6)* → Ti(C6H6)* + cyclo[CCHCHCHCHCH]*", "values": "as above"}, {"step": "Ti(C6H6)* → Ti* + C6H6*", "times": "2", "values": "as above"}, {"step": "C6H6* → C6H6(g)", "times": "2", "values": "as above"}, {"step": "Ti* + cyclo[CCHCHCHCHCH]* → Ti(cyclo[CCHCHCHCHCH])*", "values": "as above"}, {"step": "Ti(cyclo[CCHCHCHCHCH])* + H* → Ti(C6H6)*", "values": "as above"}]}, "by_thermodynamics": {"about": "Each reactant's most favourable overall reaction by itself or with the film, whatever its rate, among the calculated solids and this network's gases, by rev-vdW-DF2's free energy at 300 °C.", "Ti(C6H6)2": {"reaction": "68/5 Ti5Si3(s) + Ti(C6H6)2(g) → 51/5 Ti5Si4(s) + 6 TiH2(s) + 12 TiC(s)", "electronic energy, and free energy at 200, 300 and 400 °C with each gas at 1 bar, in eV": {"rev-vdW-DF2": [-21.65, -20.61, -20.17, -19.71], "r²SCAN+rVV10": [-22.69, -21.65, -21.21, -20.75], "optB88-vdW": [-22.56, -21.52, -21.08, -20.62], "RPBE": [-13.92, -12.88, -12.44, -11.98]}, "agreement": "The functionals agree on the sign at 300 °C, where they differ by up to 8.77 eV, or 47% of its mean size."}, "SiCl4": {"reaction": "13/5 Ti5Si3(s) + SiCl4(g) → 11/5 Ti5Si4(s) + 2 TiCl2(s)", "electronic energy, and free energy at 200, 300 and 400 °C with each gas at 1 bar, in eV": {"rev-vdW-DF2": [-3.68, -2.5, -2.27, -2.05], "r²SCAN+rVV10": [-3.76, -2.58, -2.35, -2.12], "optB88-vdW": [-3.99, -2.81, -2.58, -2.36], "RPBE": [-1.51, -0.33, -0.11, 0.12]}, "agreement": "The functionals agree on the sign at 300 °C, where they differ by up to 2.47 eV, or 135% of its mean size."}, "H2": "none"}, "decomposition_in_the_gas": {"method": "Single points in Gaussian bases in our DFT code, on PBE0-D3(BJ) structures, for the single steps that a search with the learned potential OrbMol-v2 found likeliest. Saddles have transition-state theory's rates, and bonds that break without one a ceiling, from rejoining at every collision. The rates are for 10 Pa of the vapour in 100 Pa of N2, and are forward ones alone, so less is lost where the products rejoin. Surfaces, chains and routes of several steps aren't counted, and can be far faster. Against 5 measured rates of silanes' and aluminium alkyls' eliminations at high pressure, the rates were off by a mean factor of 18.1 in ωB97M-V, 19.8 in PBE0-D3(BJ) and 86.0 in r²SCAN-D4. As free-energy barriers, in ωB97M-V, 8 differences between them of over 0.2 eV (0.68 on average) were 29% off, and 100% had the right sign. So ωB97M-V missed our pass mark (tenfold, with differences under 50% off and 85% right in sign). No transition metal's rate was checked, nor the slowing at low pressure. These rates aren't in the simulation.", "Ti(C6H6)2": {"fastest_at_400_°C": "Ti(C6H6)2 → Ti(C6H6) + C6H6", "doubts": ["Some of these results are doubtful; see the notes after them."], "log10 of a ceiling on the calculated channels' forward rate per second at 200, 300 and 400 °C": {"ωB97M-V": [-10.7, -5.3, -1.5], "PBE0-D3(BJ)": [-13.1, -7.3, -3.2], "r²SCAN-D4": [-14.2, -8.2, -4.0], "ωB97M(2)": [-18.5, -11.7, -7.0], "CCSD(T)": [-18.9, -12.1, -7.3]}, "notes_on_the_results": {"doubts": ["The fastest channel, Ti(C6H6)2 → Ti(C6H6) + C6H6, needs a change of spin, so its real rate may be lower by many powers of ten.", "ωB97M-V's energy of Ti(C6H6)2 → Ti(C6H6) + C6H6 is 75 kJ/mol below CCSD(T)'s 360 (both electronic), so the main value is unsure.", "The energy of Ti(C6H6)2 → Ti(C6H6) + C6H6 by ωB97M(2) lies 39 kJ/mol outside the other functionals' 286 to 318 (all electronic). Either side may be wrong."]}}, "SiCl4": {"fastest_at_400_°C": "SiCl4 → SiCl3 + Cl", "log10 of a ceiling on the calculated channels' forward rate per second at 200, 300 and 400 °C": {"ωB97M-V": [-33.7, -25.2, -19.3], "PBE0-D3(BJ)": [-31.8, -23.6, -18.0], "r²SCAN-D4": [-31.6, -23.5, -17.9], "ωB97M(2)": [-33.3, -24.9, -19.1], "CCSD(T)": [-32.7, -24.4, -18.6]}}, "H2": {"fastest_at_400_°C": "H2 → 2 H", "log10 of a ceiling on the calculated channels' forward rate per second at 200, 300 and 400 °C": {"ωB97M-V": [-39.8, -31.6, -25.8], "PBE0-D3(BJ)": [-38.0, -30.1, -24.5], "r²SCAN-D4": [-39.4, -31.3, -25.6], "ωB97M(2)": [-39.8, -31.6, -25.8], "CCSD(T)": [-40.2, -31.9, -26.1]}}}}, "simulated_growth": {"about": "Simulated every 25 °C. Growth is the metal's atoms a nm² in the last cycle, and counts from 0.15. It's unlimited, as in chemical vapour deposition, if it's over 30 or if a dose of the precursor by itself still deposits over a quarter as much after 200 to 1,900 s of it, on the shared steps, which lack any traps or routes that this cycle's add. That deposit may then still be changing, by tenfold or more. What one reactant deposits otherwise is named at about that share, and etching is a net loss of the metal. Such rates assume an endless supply of gas. Self-limited growth needn't be saturated, since the cycle may clear the residues that stop a reactant by itself. A window is where growth is self-limited, the metal's share of the deposit is within 9 at.% of the film's, the precursor doesn't go on depositing with its residues, and no foreign solid is named. One is named only if it's favoured at the end of every dose (in unlimited growth, of the precursor's), among the elements and the incomplete set of compounds, nearly all binary, that were calculated. The face also has to hold over one atom a nm² of each of its foreign elements, even if only in whole ligands, so a solid may be favoured within a window too. Of several, the one that gains most for each of its atoms is named, though another may be more stable. All four functionals put every checked deposition from a halide, a carbonyl or RuO4 too far uphill, by about half of its enthalpy's mean size, so a lack of growth, or etching, may be false even where they agree.", "doubt": "Any metal from the precursor by itself grows at this compound face's rates, though it would soon cover the face, so such growth may be false. The precursor's carbon has no sink in the model's main runs, so any that stays shuts the face, and limits the growth by assumption. A lack of deposition by the precursor alone, or a window's upper end, is therefore no sign that it's stable. In the other limit, if its carbon can also become graphite with no barrier, which may be too easy, the precursor alone still stops up to 650 °C in rev-vdW-DF2. Other residues, or fragments that don't reach bare C, can still shut the face, so that is no sign of stability either. In rev-vdW-DF2 and optB88-vdW the equations couldn't be integrated at some temperatures up to 400 °C, which count as giving no growth. In rev-vdW-DF2 at 350 °C a dose converts or removes nearly all of the main solid in the one layer within reach, so with a deeper reach it might go on.", "rev-vdW-DF2": {"outcomes": {"50 to 150 °C": "no growth of Ti5Si3, with solid TiCl3 favoured", "175 to 200 °C": "no growth of Ti5Si3", "225 to 300 °C": "etching", "325 °C": "etching, with solid SiC favoured", "350 °C": "etching, with solid SiC favoured; a dose converts or removes nearly all of the main solid within reach, so the amounts may depend on that assumed depth", "375 to 400 °C": "the equations couldn't be integrated", "425 to 650 °C": "etching, with solid C favoured; a dose converts or removes nearly all of the main solid within reach, so the amounts may depend on that assumed depth"}, "°C": [100, 150, 200, 250, 300, 350], "Ti in a cycle": [0, 0, -0.1, -0.34, -0.94, -5.6], "Si in a cycle": [0, 0, -0.06, -0.2, -0.56, -3.4], "Ti from the precursor alone, with no sink for its carbon": [0, 0, 0, 0.025, 0, 0], "Ti from the precursor alone, if its residues can form solids, and its carbon graphite, with no barrier": [0, 0, 0, 0.025, 0, 0], "C left in broken ligands by its first dose": [8.9, 8.9, 8.9, 9.3, 12, 13], "at_200_°C_where_the_cycles_give_no_growth": {"left_on_each_nm2": {"H*": 3.4, "SiCl3*": 1.7, "cyclo[CCCCHCHCH]*": 1.3}}}, "r²SCAN+rVV10": {"°C": [100, 150, 200, 250, 300, 350, 400], "Ti in a cycle": [0, 0, -0.44], "Si in a cycle": [0, 0, -0.12], "Ti from the precursor alone, with no sink for its carbon": [0, 0, 0, 0, 0, 0], "Ti from the precursor alone, if its residues can form solids, and its carbon graphite, with no barrier": [0, 0, 0, 0, 0, 0], "C left in broken ligands by its first dose": [8.9, 8.9, 8.9, 8.9, 9.8, 12, 12]}, "optB88-vdW": {"outcomes": {"50 to 200 °C": "no growth of Ti5Si3, with solid TiCl3 favoured", "225 to 300 °C": "etching", "325 °C": "etching, with solid TiC favoured; a dose converts or removes nearly all of the main solid within reach, so the amounts may depend on that assumed depth", "350 °C": "the equations couldn't be integrated", "375 to 650 °C": "etching, with solid C favoured; a dose converts or removes nearly all of the main solid within reach, so the amounts may depend on that assumed depth"}, "°C": [100, 150, 200, 250, 300, 400], "Ti in a cycle": [0, -0.01, -0.11, -0.38, -2.3, -9.4], "Si in a cycle": [0, -0.0061, -0.066, -0.23, -1.4, -5.6], "Ti from the precursor alone, with no sink for its carbon": [0, 0, 0, 0.025, 0, 0], "Ti from the precursor alone, if its residues can form solids, and its carbon graphite, with no barrier": [0, 0, 0, 0.025, 0, 0], "still_changing_in_the_last_cycle": "150 °C", "C left in broken ligands by its first dose": [8.9, 8.9, 9.1, 11, 12, 13], "at_200_°C_where_the_cycles_give_no_growth": {"left_on_each_nm2": {"H*": 3.0, "SiCl2*": 1.8, "cyclo[CCCHCHCHCH]*": 1.4, "SiCl3*": 1.1}}}, "RPBE": {"outcomes": {"50 to 300 °C": "no growth of Ti5Si3", "325 to 375 °C": "etching", "400 to 450 °C": "etching, with solid C favoured", "475 to 625 °C": "etching, with solid C favoured; a dose converts or removes nearly all of the main solid within reach, so the amounts may depend on that assumed depth", "650 °C": "etching; a dose converts or removes nearly all of the main solid within reach, so the amounts may depend on that assumed depth"}, "°C": [100, 150, 200, 250, 300, 350, 400], "Ti in a cycle": [0, 0, -0.0093, -0.026, -0.13], "Si in a cycle": [0.0062, 0, 0, -0.015, -0.078, -0.32, -0.73], "Ti from the precursor alone, with no sink for its carbon": [0.052, 0.55, 0.098, 0.027, 0, 0, 0], "Ti from the precursor alone, if its residues can form solids, and its carbon graphite, with no barrier": [0.052, 0.55, 0.098, 0.027, 0, 0, 0.01], "still_changing_in_the_last_cycle": "200 °C", "C left in broken ligands by its first dose": [9.3, 6.5, 6.5, 6.9, 7.6, 8.8, 8.8], "at_300_°C_where_the_cycles_give_no_growth": {"left_on_each_nm2": {"Si*": 6.2, "H*": 2.1, "Cl*": 1.7}}}, "rev-vdW-DF2, if every adsorbate crowds every other": {"50 to 250 °C": "no growth of Ti5Si3, with solid TiCl3 favoured", "275 to 400 °C": "no growth of Ti5Si3", "425 to 500 °C": "no growth of Ti5Si3, with solid TiC favoured", "525 to 625 °C": "no growth of Ti5Si3, with solid TiC favoured; the precursor by itself deposits more if its residues can form Ti8C5", "650 °C": "no growth of Ti5Si3, with solid TiC favoured"}, "rev-vdW-DF2, if a metal atom can join or leave the film with one halogen, as at a kink": {"50 to 150 °C": "no growth of Ti5Si3, with solid TiCl3 favoured", "175 to 200 °C": "no growth of Ti5Si3", "225 to 300 °C": "etching", "325 °C": "etching, with solid SiC favoured", "350 °C": "etching, with solid SiC favoured; a dose converts or removes nearly all of the main solid within reach, so the amounts may depend on that assumed depth", "375 to 425 °C": "the equations couldn't be integrated", "450 to 475 °C": "etching, with solid C favoured; a dose converts or removes nearly all of the main solid within reach, so the amounts may depend on that assumed depth", "500 °C": "the equations couldn't be integrated", "525 to 650 °C": "etching, with solid C favoured; a dose converts or removes nearly all of the main solid within reach, so the amounts may depend on that assumed depth"}}, "one_simulated_cycle": {"about": "Cycle 100 of rev-vdW-DF2's simulation at 350 °C, on each nm². Only the largest amounts are given.", "doses": [{"dose": "Ti(C6H6)2", "gases_given_off_less_taken_up": {"H2(g)": 0.029}, "left_after_its_purge": {"H*": 2.1, "cyclo[CCCCHCHCH]*": 2.0, "Cl*": 2.0, "Si*": 1.9, "TiCl3*": 0.56, "C*": 0.17}, "change_in_solids": {"TiSi(s)": 3.3, "TiSi2(s)": 2.5, "Ti5Si3(s)": -1.1, "Ti5Si4(s)": 0.036}}, {"dose": "SiCl4", "gases_given_off_less_taken_up": {"SiCl2(g)": 18, "SiCl4(g)": -15, "TiCl4(g)": 5.5, "SiHCl3(g)": 0.069}, "left_after_its_purge": {"Si*": 4.9, "H*": 2.1, "cyclo[CCCCHCHCH]*": 2.0, "Cl*": 1.2, "SiCl2*": 0.87, "TiCl3*": 0.41}, "change_in_solids": {"TiSi(s)": -3.3, "TiSi2(s)": -1.9, "Ti5Si4(s)": -0.036}}, {"dose": "H2", "gases_given_off_less_taken_up": {"TiCl4(g)": 0.12, "H2(g)": -0.098, "SiHCl3(g)": 0.037, "SiH2Cl2(g)": 0.011}, "left_after_its_purge": {"Si*": 7.0, "H*": 2.2, "cyclo[CCCCHCHCH]*": 2.0, "TiCl3*": 0.95, "Cl*": 0.72, "C*": 0.18}, "change_in_solids": {"TiSi2(s)": -0.66}}]}, "simulated_window_up_to_400_°C": {"rev-vdW-DF2": "none", "r²SCAN+rVV10": "none", "optB88-vdW": "none", "RPBE": "none", "agreement": "No functional has one.", "rev-vdW-DF2, if every adsorbate crowds every other": "none", "rev-vdW-DF2, if a metal atom can join or leave the film with one halogen, as at a kink": "none"}}